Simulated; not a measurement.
{"material": "amorphous SiO₂/largely crystalline HfO₂ with an oxide layer of 75% Cs and 25% Ga", "family": "dipole layers between amorphous silica and largely crystalline hafnia", "design": {"dopant": "Ga", "codopant": "Cs", "share": 75}, "added_cations_1e14_per_cm2": {"Cs": 5.44, "Ga": 1.81}, "method": "Learned potentials made this structure. NEP89 quenched the two films, and PET-MAD relaxed them, and then, with every mass set to 25 u, melted the middle of the stack at 5000 K, held it at 3200 K for 4.5 ps, cooled it to 1400 K in 9 ps and then to 100 K, and relaxed it. r²SCAN at 500 eV (PAW, Γ point, dipole correction) then relaxed it for up to 12 steps, towards 0.12 eV/Å. Atoms tagged 0 stayed where the potentials put them, and those tagged 2 moved as one body. The undoped stacks' and crystalline oxides' values were calculated beforehand in the DFT code, with the same PAW files. A threshold shift is the vacuum step of a blank, which is the same stack with a layer of HfO₂, less this stack's.", "check_against_measurements": "This method missed its check: for six elements, differences between mean shifts were 0.32 V off, where 0.25 was allowed and predicting no change gives 0.44. That supports a large change's direction, and not its size. The other quantities are unchecked. No measured shift was compared for Cs. No measured shift was compared for Ga.", "limits": "There is no silicon channel, gate metal or fixed charge, and the layer was put at the interface by hand. The potentials have no explicit long-range electrostatics. PET-MAD's energies favour large dipoles more than r²SCAN's do, so it probably exaggerates differences between layers. The slab's free faces can set its gap. The melt's height is fixed by an assumed volume for each oxide, which the added thickness mostly repeats.", "note": "This is one small glass. Its step scatters from glass to glass by 0.6 to 1.2 V, depending on the layer, so only the mean of many is a prediction. A state's shares are as the DFT code divides it among the atoms, and another division would give other shares.", "zero_of_the_shifts": "The blank only adds HfO₂ to HfO₂, which should shift nothing, yet its vacuum step lies 0.26 ± 0.05 V from that of the stack with no layer, for an unknown cause. So the zero of these shifts is unsure by about that much, and those from the blank were mostly more negative than the measured ones.", "threshold_shift_of_all_cells_V": {"mean": -1.679, "standard_error": 0.126, "cells": 123, "mean_from_the_stack_with_no_layer": -1.419}, "r2SCAN": {"vacuum_step_hafnia_less_silica_eV": -1.314, "slab_gap_eV": 2.748, "highest_filled_state_shares": {"O": 0.94, "Si": 0.03, "Hf": 0.0, "Cs": 0.03, "Ga": 0.0}, "lowest_empty_state_shares": {"O": 0.47, "Si": 0.01, "Hf": 0.05, "Cs": 0.2, "Ga": 0.27}, "threshold_shift_V": -0.038, "largest_force_left_eV_per_angstrom": 0.104, "dopants": {"Cs": {"effective_coordination_number": 5.0, "oxygen_bond_angstrom": 3.056, "share_of_its_oxygens_on_Si": 0.64, "share_of_its_oxygens_on_Hf": 0.36}, "Ga": {"effective_coordination_number": 3.26, "oxygen_bond_angstrom": 1.806, "share_of_its_oxygens_on_Si": 0.0, "share_of_its_oxygens_on_Hf": 1.0}}, "Si_O_Si_bridges": 45, "oxygens_on_one_Si": 5, "O_O_bonds": 0}, "structure_from_the_learned_potentials": {"cell_angstrom": [10.5, 10.5, 30.0], "elements": "O O O O Si O O Si O Si O Si O O O O O Si Si O O Si Si Si O Si O O O Si O O O Si Si O O O Si O Si O O Si O Si O O Si O O O O O Si O O O O O O Si O Si Si O O O Si O O Si O O Hf O O O O O Hf O Hf Hf O O O Hf Hf O Hf Hf O O Hf Hf O O O O O O O O O Hf O O Hf Hf O O O O O O O Hf O O O Hf Hf Hf O Hf Hf O O O Hf O O O Hf O O O Hf O Hf O Hf O O Cs O O Cs Cs Cs O O Cs Ga O Ga Cs", "tags": "11101010110011101010101001111111010100000111000000000001100111001111000111221212221211212222211111112212122121221211212111211122221221122111212211111111111111", "positions_angstrom": [[2.643, 5.954, 11.656], [7.9, 8.036, 9.941], [9.632, 1.89, 12.089], [5.884, 2.443, 5.586], [0.666, 1.643, 11.542], [0.564, 1.267, 5.501], [8.067, 10.272, 11.159], [8.22, 1.629, 8.386], [0.307, 5.304, 7.017], [3.658, 5.432, 10.562], [4.979, 0.571, 7.351], [3.121, 4.092, 7.768], [5.589, 10.03, 12.573], [0.687, 9.196, 9.96], [0.045, 5.866, 12.43], [8.508, 2.124, 5.346], [9.694, 8.677, 12.032], [9.2, 8.319, 5.963], [1.564, 8.17, 9.083], [8.0, 7.351, 5.357], [5.572, 0.752, 10.041], [5.835, 0.018, 8.604], [8.149, 8.648, 11.481], [1.862, 1.843, 8.863], [3.276, 1.653, 5.717], [4.467, 7.779, 9.125], [8.358, 2.085, 9.908], [3.12, 4.983, 9.114], [9.027, 5.902, 9.056], [1.46, 6.498, 12.723], [6.908, 1.828, 12.093], [0.974, 6.673, 9.38], [7.012, 6.582, 7.634], [10.486, 5.915, 8.363], [3.934, 6.487, 6.256], [3.066, 8.413, 9.628], [9.583, 1.3, 7.583], [5.411, 6.386, 5.561], [4.66, 1.943, 6.536], [0.157, 7.94, 5.314], [6.974, 6.236, 6.033], [1.046, 0.167, 12.094], [3.142, 2.0, 9.845], [8.268, 1.346, 11.348], [1.915, 0.639, 7.771], [9.534, 1.0, 5.979], [1.792, 3.168, 7.9], [2.84, 7.321, 5.396], [8.152, 7.243, 8.594], [7.395, 0.229, 8.198], [2.162, 9.77, 5.51], [4.149, 7.168, 7.697], [7.429, 4.682, 5.714], [3.195, 5.057, 6.481], [1.643, 8.293, 5.893], [4.297, 1.706, 12.2], [4.81, 6.587, 10.222], [9.048, 9.944, 5.712], [7.467, 2.858, 7.628], [7.361, 7.784, 12.516], [4.205, 4.04, 11.224], [5.582, 0.812, 11.7], [4.41, 3.12, 7.625], [1.981, 0.748, 6.126], [3.355, 2.648, 11.326], [0.624, 1.692, 9.911], [5.556, 8.939, 8.886], [1.843, 2.69, 12.005], [7.337, 3.072, 6.02], [9.196, 7.953, 7.566], [1.437, 8.235, 7.49], [0.659, 9.157, 11.6], [5.61, 0.932, 18.961], [7.512, 5.887, 20.679], [2.224, 0.52, 24.258], [0.472, 6.918, 24.682], [7.442, 7.515, 17.136], [2.227, 9.766, 22.674], [0.518, 0.631, 20.729], [5.725, 9.774, 22.671], [9.223, 0.521, 24.256], [5.724, 7.247, 22.871], [9.218, 10.101, 20.524], [5.724, 0.524, 24.255], [2.1, 6.157, 18.982], [7.53, 2.232, 17.155], [5.724, 1.997, 22.865], [7.296, 2.116, 19.269], [7.475, 8.36, 23.154], [7.475, 4.478, 24.628], [5.724, 5.773, 24.259], [0.476, 3.106, 23.156], [3.975, 4.477, 24.631], [0.492, 3.359, 20.948], [7.669, 7.385, 19.255], [0.654, 2.091, 19.28], [9.35, 8.701, 19.068], [5.704, 6.249, 18.911], [5.612, 3.432, 19.086], [2.336, 3.403, 19.06], [0.474, 4.476, 24.628], [9.225, 7.242, 22.862], [0.492, 8.638, 21.072], [7.477, 6.92, 24.681], [7.48, 8.627, 20.937], [7.475, 3.11, 23.154], [2.224, 7.239, 22.868], [5.689, 8.706, 18.936], [3.973, 8.358, 23.158], [9.237, 4.728, 20.508], [7.475, 9.728, 24.629], [0.473, 9.726, 24.625], [7.426, 0.634, 20.704], [2.224, 1.989, 22.867], [2.107, 8.661, 19.044], [3.948, 8.61, 20.946], [3.972, 6.919, 24.686], [5.734, 4.845, 20.517], [9.225, 1.992, 22.867], [9.289, 3.485, 18.913], [3.957, 3.387, 21.07], [2.211, 4.761, 20.568], [3.974, 3.11, 23.156], [3.803, 7.356, 19.278], [3.948, 5.886, 20.72], [2.247, 10.015, 20.565], [2.224, 5.77, 24.26], [5.724, 4.525, 22.673], [3.974, 1.669, 24.682], [3.976, 9.728, 24.631], [3.986, 2.107, 19.515], [7.473, 1.671, 24.68], [9.222, 9.77, 22.671], [2.358, 0.895, 18.969], [5.717, 9.974, 20.507], [9.225, 4.519, 22.67], [0.474, 1.667, 24.686], [0.465, 5.888, 20.921], [0.467, 7.351, 19.53], [3.994, 0.642, 20.908], [9.224, 5.772, 24.254], [7.489, 3.377, 20.937], [0.475, 8.356, 23.153], [2.226, 4.518, 22.675], [3.966, 7.505, 17.127], [1.825, 9.566, 16.203], [0.489, 2.161, 17.138], [9.349, 6.197, 18.982], [9.237, 7.069, 14.705], [6.209, 0.683, 15.153], [4.665, 7.604, 13.349], [1.949, 6.462, 14.246], [1.658, 8.149, 12.323], [2.456, 4.6, 16.183], [9.262, 2.363, 17.307], [9.232, 1.028, 18.966], [5.707, 7.511, 17.318], [7.966, 4.935, 11.616]]}, "structure_after_r2SCAN": {"cell_angstrom": [10.5, 10.5, 30.0], "elements": "O O O O Si O O Si O Si O Si O O O O O Si Si O O Si Si Si O Si O O O Si O O O Si Si O O O Si O Si O O Si O Si O O Si O O O O O Si O O O O O O Si O Si Si O O O Si O O Si O O Hf O O O O O Hf O Hf Hf O O O Hf Hf O Hf Hf O O Hf Hf O O O O O O O O O Hf O O Hf Hf O O O O O O O Hf O O O Hf Hf Hf O Hf Hf O O O Hf O O O Hf O O O Hf O Hf O Hf O O Cs O O Cs Cs Cs O O Cs Ga O Ga Cs", "tags": "11101010110011101010101001111111010100000111000000000001100111001111000111221212221211212222211111112212122121221211212111211122221221122111212211111111111111", "positions_angstrom": [[2.777, 5.992, 11.603], [7.902, 8.04, 9.946], [9.648, 1.92, 12.093], [5.884, 2.443, 5.586], [0.679, 1.669, 11.537], [0.564, 1.267, 5.501], [8.161, 10.274, 11.176], [8.22, 1.629, 8.386], [0.356, 5.314, 7.078], [3.754, 5.404, 10.522], [4.979, 0.571, 7.351], [3.121, 4.092, 7.768], [5.571, 9.958, 12.512], [0.78, 9.283, 9.908], [0.195, 5.844, 12.326], [8.508, 2.124, 5.346], [9.796, 8.632, 11.932], [9.2, 8.319, 5.963], [1.618, 8.193, 9.074], [8.0, 7.351, 5.357], [5.578, 0.746, 10.041], [5.835, 0.018, 8.604], [8.235, 8.649, 11.464], [1.862, 1.843, 8.863], [3.276, 1.653, 5.717], [4.515, 7.767, 9.115], [8.363, 2.086, 9.908], [3.134, 4.977, 9.111], [9.041, 5.92, 9.075], [1.583, 6.516, 12.639], [6.911, 1.78, 12.094], [0.985, 6.725, 9.421], [7.012, 6.582, 7.634], [10.512, 5.942, 8.408], [3.934, 6.487, 6.256], [3.12, 8.395, 9.632], [9.583, 1.3, 7.583], [5.411, 6.386, 5.561], [4.66, 1.943, 6.536], [0.157, 7.94, 5.314], [6.974, 6.236, 6.033], [1.057, 0.189, 12.084], [3.149, 1.97, 9.837], [8.284, 1.354, 11.35], [1.915, 0.639, 7.771], [9.534, 1.0, 5.979], [1.792, 3.168, 7.9], [2.84, 7.321, 5.396], [8.152, 7.243, 8.594], [7.395, 0.229, 8.198], [2.162, 9.77, 5.51], [4.149, 7.168, 7.697], [7.429, 4.682, 5.714], [3.195, 5.057, 6.481], [1.643, 8.293, 5.893], [4.291, 1.667, 12.199], [4.908, 6.548, 10.161], [9.048, 9.944, 5.712], [7.467, 2.858, 7.628], [7.497, 7.842, 12.58], [4.252, 4.002, 11.198], [5.582, 0.781, 11.704], [4.41, 3.12, 7.625], [1.981, 0.748, 6.126], [3.382, 2.621, 11.309], [0.622, 1.727, 9.911], [5.587, 8.934, 8.861], [1.872, 2.702, 11.995], [7.337, 3.072, 6.02], [9.196, 7.953, 7.566], [1.437, 8.235, 7.49], [0.74, 9.182, 11.539], [5.911, 0.596, 18.348], [7.811, 5.571, 20.106], [2.523, 0.212, 23.648], [0.77, 6.61, 24.072], [7.71, 7.251, 16.597], [2.526, 9.458, 22.064], [0.817, 0.321, 20.114], [6.024, 9.466, 22.06], [9.522, 0.213, 23.646], [6.023, 6.939, 22.261], [9.52, 9.793, 19.908], [6.023, 0.215, 23.644], [2.384, 5.825, 18.387], [7.831, 1.921, 16.552], [6.023, 1.689, 22.254], [7.591, 1.796, 18.654], [7.774, 8.052, 22.544], [7.774, 4.17, 24.017], [6.023, 5.465, 23.649], [0.775, 2.798, 22.546], [4.274, 4.169, 24.021], [0.787, 3.043, 20.331], [7.974, 7.06, 18.694], [0.964, 1.768, 18.66], [9.637, 8.378, 18.472], [6.032, 5.891, 18.317], [5.916, 3.104, 18.481], [2.64, 3.079, 18.457], [0.773, 4.168, 24.017], [9.524, 6.934, 22.251], [0.794, 8.328, 20.458], [7.776, 6.612, 24.071], [7.765, 8.319, 20.334], [7.774, 2.802, 22.543], [2.523, 6.931, 22.258], [5.93, 8.363, 18.35], [4.272, 8.05, 22.548], [9.537, 4.407, 19.901], [7.774, 9.42, 24.019], [0.772, 9.418, 24.015], [7.726, 0.319, 20.088], [2.523, 1.681, 22.256], [2.41, 8.336, 18.44], [4.236, 8.298, 20.352], [4.271, 6.611, 24.076], [6.034, 4.515, 19.913], [9.524, 1.684, 22.256], [9.587, 3.168, 18.302], [4.262, 3.074, 20.46], [2.505, 4.441, 19.957], [4.273, 2.801, 22.546], [4.072, 7.036, 18.69], [4.247, 5.569, 20.11], [2.543, 9.699, 19.954], [2.523, 5.461, 23.649], [6.023, 4.217, 22.062], [4.272, 1.361, 24.072], [4.274, 9.419, 24.021], [4.29, 1.78, 18.911], [7.772, 1.362, 24.07], [9.521, 9.462, 22.061], [2.663, 0.571, 18.362], [6.007, 9.657, 19.9], [9.524, 4.211, 22.06], [0.773, 1.359, 24.075], [0.758, 5.578, 20.32], [0.764, 7.029, 18.926], [4.292, 0.332, 20.306], [9.523, 5.464, 23.643], [7.795, 3.06, 20.324], [0.774, 8.047, 22.543], [2.525, 4.21, 22.065], [4.26, 7.098, 16.546], [2.366, 9.35, 15.482], [0.792, 1.853, 16.535], [9.638, 5.873, 18.38], [9.624, 7.042, 14.663], [7.048, -0.345, 14.943], [4.825, 7.429, 13.251], [2.076, 6.499, 14.157], [1.75, 8.179, 12.25], [2.772, 4.244, 15.594], [9.563, 2.058, 16.7], [9.534, 0.695, 18.347], [5.988, 7.102, 16.784], [8.116, 4.934, 11.701]]}, "run_times": ["melt and quench of 2 cells with the learned potential PET-MAD, 64 runs (158 atoms): 3,193 to 6,081 s each on 4 vCPUs (AMD EPYC).", "r²SCAN relaxation, 125 runs (158 atoms): 126 to 1,366 s each on 16 vCPUs (AMD EPYC, Intel Xeon).", "HSE06 single point, 4 runs (158 atoms): 643 to 978 s each on 16 vCPUs (AMD EPYC, Intel Xeon)."]}